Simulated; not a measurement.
{"formula": "AlB2", "space_group": "P6/mmm", "property": "orbital make-up of the electronic states", "method": {"name": "r²SCAN, with Löwdin's projections of the states", "program": "our DFT code", "known_error": "In our tests on 61 crystals, our DFT code and VASP agreed within 0.05 eV on a centre and 1 point on a share nine times in ten, but another choice of orbitals often changes a share by 10 to 60% of itself, and typically moves a centre by 0.1 eV, or by 0.3 for an early metal's d and 0.7 for a metal's p."}, "notes": ["Our DFT code projects the states on free atoms' orbitals, made orthogonal by Löwdin's method, and our own script averages over energy, so counts and shares are approximate.", "A shell's centre is the mean energy of the middle 80% of its filled states, over all its element's atoms, and its marks are the means around their 10% and 90% points. Its count includes its share of the bonds, so a formally empty shell has one too.", "Energies are from the Fermi level, and states are counted down to −17 eV. A shell may have gaps between its marks, so its centre is a mean and needn't be a level. Weight in a distant band can pull a mark far out, and the centre too.", "Densities of states are of both spins, and are converged to about 5%, except beside narrow peaks and in dips. Those at the Fermi level are averaged over about 0.1 eV, so beside a steep edge they take in its tail.", "The rest of the states lies in shells that aren't named, such as most elements' outer s, or in no orbital, as between the atoms."], "values": {"filled_shells": {"Al 3p": {"electrons_per_atom": 1.4, "centre_eV": -8.66, "lower_mark_eV": -14.7, "upper_mark_eV": -2.5}, "B 2p": {"electrons_per_atom": 2.8, "centre_eV": -6.23, "lower_mark_eV": -11.7, "upper_mark_eV": -2.2}}, "states_at_the_fermi_level_per_eV_per_atom": 0.12, "mean_states_per_eV_per_atom_in_ranges_from_the_fermi_level": {"−1.5 to 0 eV": 0.1, "−0.3 to 0 eV": 0.11, "0 to 0.3 eV": 0.12, "0 to 1.5 eV": 0.15}, "shares_at_the_fermi_level_percent": {"B 2p": 43, "Al 3p": 19, "the rest": 38}, "states_at_the_fermi_level_per_eV_per_atom_of_its_element": {"Al 3p": 0.067, "B 2p": 0.074}}, "structure": {"cell": {"a": 2.993, "c": 3.269}, "sites": [["Al", "1a", 0, 0, 0], ["B", "2d", "1/3", "2/3", 0.5]], "relaxed_in": "r²SCAN", "starting_structure": "a calculated one from the Materials Project"}, "ground_state": {"method": "r²SCAN", "program": "our DFT code", "energy_above_hull_meV_per_atom": 18, "magnetic_order": "none"}, "notes_on_the_results": {"notes": ["Within 1.5 eV of the Fermi level the density of states, per eV and atom and averaged over about 0.1 eV, is highest (0.17) at +1.30 eV. Within 1.5 eV of the Fermi level it is lowest (0.088) at −0.95 eV."]}, "run_times": {"this_property": ["Our DFT code, r²SCAN single point with density of states (3 atoms, 2,156 k-points, 12,500-point k-mesh for the density of states): 4 s on 4 vCPUs (AMD EPYC)."]}}